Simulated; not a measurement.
{"formula": "V3AsTe3", "space_group": "P6_3/m", "property": "electronic permittivity and Born charges", "method": {"name": "HSE06 perturbation theory, with the ions held, on the structure from r²SCAN, in its magnetic order", "program": "dft", "known_error": "In our tests of HSE06 on 15 magnetic insulators, beside four in which it gave no value or didn't finish, the electronic permittivity was typically 6% from the measured one, and no crystal's mean error was much over 10%, except in two compounds of Eu, whose values were 20 and 51% too high."}, "notes": ["The structure's stability wasn't tested in HSE06.", "The values leave out spin–orbit coupling.", "The remaining notes are on the crystal's structure and ground state.", "r²SCAN can choose the wrong magnetic order, or give one to a crystal that really has none."], "caution": "Some of these results are doubtful; see the notes after them.", "values": {"electronic_permittivity": null, "refractive_index": null, "principal_refractive_indices": null, "birefringence": null, "reflectance_below_the_gap": null, "electronic_polarisability_Å3_per_formula_unit": null, "electronic_permittivity_tensor": null, "born_charges_e": null}, "structure": {"cell": {"a": 10.205, "c": 3.775}, "sites": [["V", "6h", 0.5073, 0.1584, 0.25], ["As", "2c", "1/3", "2/3", 0.25], ["Te", "6h", 0.3436, 0.3097, 0.25]], "relaxed_in": "r²SCAN", "starting_structure": "a calculated one, made by putting other elements into a structure from the Materials Project or the Crystallography Open Database and relaxing it with the learned potential PET-OMat"}, "ground_state": {"method": "r²SCAN", "program": "dft", "energy_above_hull_meV_per_atom": 38, "magnetic_order": "antiferromagnetic"}, "notes_on_the_results": {"notes": ["Those differ slightly, which adds to the error of any difference between the runs, and can by itself fail a check.", "The numbers that follow are only as calculated, and are too unsure to count as results. The response to a field didn't converge with the k-points of our usual mesh, and a run on a finer one gave no result. In HSE06 the least direct gap is under our limit of 0.3 eV, below which the response to a field may not be converged.", "Electronic permittivity ε∞, with the ions held: 18.72 in the plane of a and b and 54.37 along c, with a mean of 30.60. Well below the gap and above the vibrations, the mean gives a refractive index of 5.532, and the birefringence is 3.048, with the higher index for a field along c.", "Born charges in e, as means over directions: V −0.71 (principal values −3.95, +0.53 and +1.29), As +0.71 (principal values −0.12, −0.12 and +2.38), Te +0.47 (principal values −1.59, −0.15 and +3.16).", "Where the gap without exact exchange is narrow or closed, as it is here, HSE06's electronic permittivity can be far off.", "The remaining notes are on the crystal's structure and ground state.", "Without a U, the gap in r²SCAN of a compound with moments on an open d shell can be several times too narrow."]}, "run_times": {"this_property": ["HSE06 single point (14 atoms, 54 k-points, spin-polarised): 1.8 min on 16 vCPUs (AMD EPYC).", "HSE06 DFPT permittivity and Born charges with their ground state (14 atoms, 54 k-points, spin-polarised): 76 min on 32 vCPUs (AMD EPYC).", "PBEsol+U single point, 11 runs (14 atoms, spin-polarised): from 7 s (20 k-points, light settings) to 64 s (54 k-points) on 4 vCPUs, summing to 5.8 min.", "PBEsol+U search for the lowest filling of the orbitals, 2 runs (14 atoms, 16 k-points, spin-polarised, light settings): 11 to 23 s each on 4 vCPUs (Intel Xeon).", "PBEsol+U single point, 4 runs (14 atoms, 20 k-points, spin-polarised, light settings): 20 to 65 s each on 4 vCPUs, summing to 3.4 min.", "PBEsol+U single point with band energies (14 atoms, 325 k-points, bands at 113 k-points, spin-polarised): 3.7 min on 4 vCPUs (Intel Xeon 6975P-C).", "HSE06 DFPT permittivity and Born charges with their ground state, unfinished (14 atoms, 144 k-points, spin-polarised): 10 h on 32 vCPUs (AMD EPYC).", "Together these used 362 vCPU-hours."]}}